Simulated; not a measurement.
{"formula": "HgZn3Te4", "space_group": "Pmn2_1", "property": "spin–orbit splittings at the band edges", "method": {"name": "r²SCAN with spin–orbit coupling", "program": "dft", "known_error": "In our tests on 11 semiconductors with no atom heavier than tellurium, r²SCAN's split-off energies were typically 5% under the measured ones (in Carrier and Wei, arXiv:cond-mat/0403409), while its gaps are usually too narrow, and its spin splittings have had only one test against measurement (Sakano et al., arXiv:1205.3005)."}, "notes": ["The bands, and so the gap, were made self-consistent with spin–orbit coupling, with no atom moved.", "The remaining notes are on the crystal's structure and ground state.", "Without spin–orbit coupling, a narrow gap in r²SCAN+rVV10 of a compound of Sb, Te, Hg or Tl can be too wide as well as too narrow.", "With spin–orbit coupling a gap in r²SCAN+rVV10 is usually too narrow, so it needn't be nearer the real one than the gap without."], "structure": {"cell": {"a": 8.719, "b": 7.549, "c": 7.193}, "sites": [["Hg", "2a", 0, 0.1658, 0], ["Zn", "2a", 0, 0.8273, 0.4953], ["Zn", "4b", 0.2496, 0.335, 0.4935], ["Te", "2a", 0, 0.1617, 0.3906], ["Te", "2a", 0, 0.8155, 0.8617], ["Te", "4b", 0.2388, 0.6594, 0.3604]], "relaxed_in": "r²SCAN+rVV10", "starting_structure": "a calculated one from the Alexandria database"}, "values": {"r²SCAN_gap_without_the_coupling_eV": 1.21, "r²SCAN_gap_with_the_coupling_eV": 0.96, "valence_top_at": "Γ", "conduction_bottom_at": "Γ", "valence_spin_splitting_meV": 0, "valence_spin_splitting_coefficient_α_eV_Å": 0.08, "conduction_spin_splitting_meV": 0, "conduction_spin_splitting_coefficient_α_eV_Å": 0.21}, "ground_state": {"method": "r²SCAN+rVV10", "program": "dft", "energy_above_hull_meV_per_atom": 9, "magnetic_order": "none"}, "notes_on_the_results": {"notes": ["Without the coupling, the valence edge at Γ has three levels within 151 meV. With it, the second pair of levels there lies 92 meV lower than the first, and the third 877 meV lower. The closest fit to one threefold level has a split-off energy of 823 meV. That doesn't count as a value, since without the coupling another level lies 677 meV lower, and the coupling here may be strong enough to mingle the two.", "Without the coupling, the conduction edge isn't a threefold level that lies clear of the other bands, so it gets no split-off energy.", "Spins at the valence edge: the band's two branches lie within 1 meV of each other. Near Γ they part by 2αk, with a linear coefficient α of 0.08 eV Å along [1 0 0], 0.06 along [0 1 0], and next to nothing at right angles to both. The spins circle round the point at right angles to k, in Rashba's pattern. Their component along any one axis makes up at most 71% of their squared length, with each direction of k weighted by its splitting squared. But the spin–orbit field that splits the branches keeps less to one axis than the spins do, since they follow it more fully along some axes than along others. The field's share, which is the largest α² over the sum of α² along α's three principal axes, is 68%, and counts as the overall share. Rashba's pattern makes up 95% of the spins' squared length, with the same weights.", "Spins at the conduction edge: the band's two branches lie within 1 meV of each other. Near Γ they part by 2αk, with a linear coefficient α of 0.21 eV Å along [1 0 0], 0.15 along [0 1 0], and next to nothing at right angles to both. The spins circle round the point at right angles to k, in Rashba's pattern. Their component along any one axis makes up at most 66% of their squared length, with each direction of k weighted by its splitting squared. Rashba's pattern makes up 97% of the spins' squared length, with the same weights."]}, "run_times": {"this_property": ["r²SCAN single point, 2 runs (16 atoms): 12 s (24 k-points) and 52 s (96 k-points) on 4 vCPUs.", "r²SCAN single point with band energies (16 atoms, 24 k-points, bands at 54 k-points): 18 s on 16 vCPUs (AMD EPYC).", "r²SCAN single point with band energies (16 atoms, 24 k-points, bands at 9 k-points): 34 s on 4 vCPUs (Intel Xeon Platinum 8259CL).", "r²SCAN+SOC single point with band energies (16 atoms, 24 k-points, with a search for the band edges over many further k-points): 1.8 min on 16 vCPUs (AMD EPYC).", "Together these used 41 vCPU-minutes."]}}